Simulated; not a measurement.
{"material": "amorphous B₀.₉La₀.₁O₁.₅ on GaN", "family": "amorphous insulators on GaN and silicon carbide", "design": {"channel": "GaN", "host": "B", "guest": "La", "share": 0.1, "nitrogen": 0}, "what": "one cell of amorphous B₀.₉La₀.₁O₁.₅", "formula": "La5B45O75", "method": "Quenched from the melt with the learned potential PET-MAD, which also gave the vibrations, and relaxed with its cell in r²SCAN (our DFT code). The gap with vibrations is from one snapshot, so its difference from the gap at rest is noisy. A gap is at Γ. It passes over one filled level for every 20 anions, and up to as many empty ones that are spread over fewer than ten atoms. The optical permittivity is from r²SCAN in VASP.", "check_against_measurements": {"summary": "Barriers for holes were compared with 18 photoemission values from three groups, mostly of simple oxides on GaN. A change of insulator within one group's values was 0.63 eV off, against 1.03 eV for predicting no change, but among the metal oxides alone it was hardly better than predicting no change. Barriers for electrons failed the same check (1.6 eV off, no better than no change), and oxynitrides, the interface's own dipole and the other properties are unchecked.", "properties": {"barrier for holes": {"bar": "missed, with an error in a change of 0.63 eV, where 0.5 was allowed and predicting no change gives 1.03", "least_change_taken_as_resolved": "0.65 eV"}}, "failed": {"barrier for electrons": "an error in a change of 1.63 eV, against a bar of 0.50 and 1.60 for predicting no change"}}, "known_limit": "Against 12 measured cases on GaN and SiC, ten of this method's conduction edges were within about 0.8 eV, as often high as low. MgO's was about 3 eV too low, and that of an oxide of Al and Ti 1.5 eV too high. So a change in the barrier for electrons between insulators was no better than predicting none.", "caveats": ["By our own rule, a cell is partly crystallised if its cations' strongest Bragg peak is over half a perfect crystal's. Glassy ones have 0.15 to 0.4 of it, and some lie between.", "The hybrid's gaps of these glasses can miss those of real films by about 2 eV either way. Silica's is 9.9 eV against a measured 8.9 (Afanas'ev and Stesmans, 2000), and MgO's barriers on GaN are 2.3 eV for holes and 0.1 for electrons, against a measured 1.2 and 2.8 (Supardan and colleagues, 2019)."], "quench_ps": 15.0, "partly_crystallised": false, "density_g_cm3": 2.438, "optical_permittivity_zz": 2.372, "gap_ev": {"r2scan": 4.6, "hse06": 6.488, "dielectric_dependent_pbe0": 8.976, "dielectric_dependent_pbe0_with_vibrations": 8.379}, "cations": {"B": {"anions_around": 3.089, "median_bond_angstrom": 1.373}, "La": {"anions_around": 7.8, "median_bond_angstrom": 2.61}}, "largest_force_left_ev_angstrom": 0.23, "structure_from_learned_potential": {"lattice_angstrom": [[11.847, 0.0, 0.0], [0.0, 11.847, 0.0], [0.0, 0.0, 11.847]], "sites_fractional": [["O", 0.7537, 0.2963, 0.9903], ["O", 0.8143, 0.8354, 0.4007], ["La", 0.334, 0.0869, 0.0436], ["O", 0.6439, 0.3621, 0.5807], ["B", 0.05, 0.3126, 0.1957], ["O", 0.0025, 0.7711, 0.4258], ["O", 0.0699, 0.3032, 0.0838], ["B", 0.6601, 0.4825, 0.5908], ["B", 0.681, 0.6198, 0.0903], ["O", 0.7819, 0.4928, 0.5478], ["O", 0.0366, 0.4538, 0.9551], ["O", 0.5673, 0.2047, 0.4883], ["B", 0.028, 0.3445, 0.9847], ["B", 0.0921, 0.8181, 0.4761], ["O", 0.4675, 0.2858, 0.641], ["B", 0.2978, 0.8454, 0.4662], ["O", 0.3207, 0.6496, 0.8796], ["La", 0.8485, 0.3055, 0.6015], ["O", 0.7562, 0.1398, 0.5384], ["B", 0.4166, 0.9859, 0.5802], ["O", 0.6287, 0.5385, 0.3279], ["O", 0.0536, 0.7982, 0.7803], ["O", 0.2726, 0.0677, 0.8614], ["B", 0.9897, 0.8576, 0.8533], ["O", 0.5914, 0.4474, 0.8879], ["O", 0.9326, 0.8055, 0.2417], ["B", 0.6488, 0.1247, 0.4509], ["O", 0.0563, 0.4593, 0.6759], ["O", 0.8562, 0.094, 0.7], ["O", 0.653, 0.8218, 0.5236], ["O", 0.7918, 0.6883, 0.5385], ["B", 0.556, 0.5617, 0.4142], ["B", 0.0512, 0.1996, 0.8573], ["O", 0.6032, 0.5426, 0.0659], ["O", 0.4504, 0.5922, 0.384], ["O", 0.1199, 0.2716, 0.2767], ["B", 0.5701, 0.9123, 0.1671], ["B", 0.1135, 0.5383, 0.9734], ["O", 0.3186, 0.7412, 0.1973], ["O", 0.1603, 0.2318, 0.857], ["B", 0.5578, 0.1683, 0.8562], ["O", 0.256, 0.6154, 0.3949], ["B", 0.621, 0.9409, 0.5502], ["La", 0.1992, 0.1365, 0.5319], ["O", 0.533, 0.1518, 0.9724], ["O", 0.3173, 0.9346, 0.1477], ["B", 0.2993, 0.6426, 0.7655], ["O", 0.065, 0.6438, 0.9629], ["B", 0.3615, 0.6595, 0.406], ["O", 0.0356, 0.0638, 0.418], ["B", 0.6612, 0.4544, 0.8], ["O", 0.6149, 0.0116, 0.4573], ["B", 0.064, 0.7678, 0.6698], ["B", 0.7233, 0.2918, 0.8798], ["O", 0.5552, 0.6447, 0.8976], ["O", 0.9098, 0.9354, 0.8193], ["O", 0.7079, 0.1128, 0.0685], ["O", 0.2977, 0.2131, 0.7184], ["O", 0.2236, 0.5157, 0.9949], ["O", 0.9359, 0.055, 0.2299], ["O", 0.4785, 0.1431, 0.7832], ["B", 0.5561, 0.2825, 0.5691], ["B", 0.926, 0.0419, 0.7767], ["O", 0.2681, 0.1865, 0.3737], ["O", 0.3986, 0.0963, 0.6009], ["O", 0.7494, 0.6143, 0.1857], ["B", 0.229, 0.2207, 0.2717], ["B", 0.7552, 0.7869, 0.4853], ["O", 0.1077, 0.4953, 0.3438], ["O", 0.1572, 0.3946, 0.5154], ["O", 0.1555, 0.7785, 0.084], ["B", 0.3735, 0.8431, 0.1778], ["La", 0.8434, 0.9035, 0.1138], ["O", 0.5353, 0.0067, 0.0987], ["B", 0.7678, 0.0628, 0.6249], ["B", 0.7315, 0.5774, 0.292], ["B", 0.8014, 0.5881, 0.4846], ["O", 0.1567, 0.6303, 0.2164], ["O", 0.8134, 0.3017, 0.3708], ["O", 0.379, 0.7665, 0.4484], ["O", 0.6509, 0.5244, 0.7078], ["La", 0.5529, 0.7258, 0.6921], ["O", 0.7051, 0.7117, 0.0189], ["O", 0.6778, 0.8979, 0.189], ["B", 0.2113, 0.7182, 0.1661], ["B", 0.0872, 0.4238, 0.428], ["O", 0.3198, 0.9424, 0.5251], ["B", 0.1787, 0.582, 0.3183], ["B", 0.5971, 0.0884, 0.0474], ["O", 0.8195, 0.584, 0.3693], ["O", 0.0561, 0.6557, 0.642], ["O", 0.5069, 0.9216, 0.6073], ["B", 0.3254, 0.5588, 0.953], ["O", 0.211, 0.5672, 0.7371], ["O", 0.7534, 0.376, 0.8014], ["O", 0.7028, 0.9736, 0.6392], ["O", 0.7479, 0.2709, 0.1856], ["O", 0.3606, 0.6969, 0.6893], ["O", 0.0198, 0.0984, 0.8109], ["O", 0.0864, 0.8474, 0.5905], ["O", 0.5833, 0.5547, 0.5271], ["B", 0.2471, 0.1642, 0.8115], ["B", 0.9131, 0.3516, 0.34], ["B", 0.639, 0.7236, 0.9198], ["O", 0.1914, 0.8348, 0.4209], ["B", 0.0928, 0.3693, 0.6132], ["O", 0.0047, 0.8348, 0.9669], ["O", 0.9756, 0.3824, 0.4342], ["O", 0.9759, 0.2683, 0.9112], ["O", 0.4226, 0.511, 0.9834], ["O", 0.281, 0.2079, 0.1731], ["O", 0.6852, 0.1518, 0.3364], ["O", 0.6647, 0.2046, 0.8298], ["B", 0.1107, 0.5636, 0.6857], ["B", 0.9861, 0.0595, 0.3232], ["O", 0.0505, 0.2652, 0.6265], ["O", 0.9494, 0.3586, 0.2323], ["B", 0.5394, 0.5382, 0.9601], ["B", 0.4163, 0.1861, 0.6864], ["B", 0.0794, 0.7479, 0.0056], ["B", 0.7365, 0.2284, 0.0816], ["B", 0.9169, 0.801, 0.3524], ["B", 0.7451, 0.2365, 0.2969], ["O", 0.4885, 0.8373, 0.1962], ["O", 0.6544, 0.8036, 0.8429]]}, "structure_after_r2scan": {"lattice_angstrom": [[11.738, 0.048, -0.114], [0.048, 12.028, -0.137], [-0.114, -0.137, 11.486]], "sites_fractional": [["O", 0.7625, 0.254, 0.9767], ["O", 0.8145, 0.8472, 0.4584], ["La", 0.3189, 0.0526, 0.9721], ["O", 0.6426, 0.3623, 0.5697], ["B", 0.0664, 0.3277, 0.1843], ["O", 0.9969, 0.7738, 0.4927], ["O", 0.105, 0.3863, 0.0941], ["B", 0.6599, 0.4787, 0.5937], ["B", 0.7247, 0.6292, 0.1018], ["O", 0.7848, 0.4936, 0.559], ["O", 0.0638, 0.5126, 0.9432], ["O", 0.5597, 0.2026, 0.4852], ["B", 0.0536, 0.4104, 0.9906], ["B", 0.1078, 0.7933, 0.5207], ["O", 0.4673, 0.2923, 0.6442], ["B", 0.2974, 0.8478, 0.4715], ["O", 0.3826, 0.6017, 0.8243], ["La", 0.8533, 0.3046, 0.5924], ["O", 0.7481, 0.1418, 0.5455], ["B", 0.4123, 0.9955, 0.5915], ["O", 0.6432, 0.585, 0.332], ["O", 0.9798, 0.8094, 0.7486], ["O", 0.2188, 0.0759, 0.795], ["B", 0.9555, 0.8748, 0.8404], ["O", 0.6184, 0.4513, 0.9101], ["O", 0.9423, 0.837, 0.303], ["B", 0.6428, 0.1178, 0.4591], ["O", 0.0573, 0.4319, 0.67], ["O", 0.8407, 0.1302, 0.7224], ["O", 0.6495, 0.8319, 0.5717], ["O", 0.7783, 0.6884, 0.5789], ["B", 0.5627, 0.5792, 0.416], ["B", 0.0403, 0.2417, 0.8812], ["O", 0.6416, 0.5567, 0.0856], ["O", 0.4535, 0.5994, 0.3839], ["O", 0.1332, 0.2609, 0.2506], ["B", 0.5518, 0.8844, 0.1375], ["B", 0.1514, 0.5869, 0.9494], ["O", 0.279, 0.7581, 0.1916], ["O", 0.1485, 0.2566, 0.8455], ["B", 0.5315, 0.1778, 0.8631], ["O", 0.2565, 0.6143, 0.3998], ["B", 0.612, 0.9511, 0.5848], ["La", 0.2061, 0.1329, 0.4969], ["O", 0.5246, 0.1452, 0.9789], ["O", 0.3085, 0.8758, 0.0298], ["B", 0.3186, 0.6025, 0.7193], ["O", 0.1224, 0.6968, 0.9255], ["B", 0.3617, 0.6624, 0.4113], ["O", 0.0292, 0.0673, 0.4046], ["B", 0.6713, 0.4459, 0.8088], ["O", 0.6057, 0.0084, 0.4795], ["B", 0.0495, 0.7326, 0.6979], ["B", 0.7168, 0.2739, 0.8705], ["O", 0.5917, 0.6498, 0.9101], ["O", 0.8953, 0.9707, 0.8261], ["O", 0.7024, 0.0803, 0.0583], ["O", 0.2773, 0.2389, 0.6928], ["O", 0.2581, 0.5546, 0.9768], ["O", 0.9249, 0.0524, 0.2111], ["O", 0.4338, 0.1667, 0.8028], ["B", 0.5529, 0.284, 0.5662], ["B", 0.9086, 0.0801, 0.8068], ["O", 0.2756, 0.1456, 0.3239], ["O", 0.3938, 0.1065, 0.6027], ["O", 0.7887, 0.6396, 0.2048], ["B", 0.2237, 0.1837, 0.2263], ["B", 0.7514, 0.7934, 0.5353], ["O", 0.1184, 0.4818, 0.3398], ["O", 0.1661, 0.3701, 0.5072], ["O", 0.0888, 0.7845, 0.1108], ["B", 0.3489, 0.8223, 0.1227], ["La", 0.845, 0.8736, 0.1408], ["O", 0.5241, 0.9792, 0.0687], ["B", 0.7554, 0.0834, 0.6466], ["B", 0.7543, 0.6075, 0.3122], ["B", 0.804, 0.5963, 0.5139], ["O", 0.1292, 0.639, 0.2347], ["O", 0.8207, 0.2784, 0.3625], ["O", 0.3781, 0.7731, 0.4415], ["O", 0.6486, 0.5128, 0.7163], ["La", 0.5516, 0.7065, 0.707], ["O", 0.7604, 0.7029, 0.017], ["O", 0.6587, 0.8647, 0.1693], ["B", 0.1688, 0.7296, 0.1803], ["B", 0.0954, 0.4074, 0.4198], ["O", 0.3222, 0.9486, 0.5244], ["B", 0.1742, 0.5804, 0.3248], ["B", 0.5888, 0.0654, 0.0374], ["O", 0.8358, 0.605, 0.3995], ["O", 0.0271, 0.6216, 0.7016], ["O", 0.4965, 0.9334, 0.6388], ["B", 0.3672, 0.5637, 0.9356], ["O", 0.216, 0.5455, 0.7189], ["O", 0.7542, 0.3588, 0.7981], ["O", 0.6889, 0.0008, 0.6743], ["O", 0.7446, 0.2394, 0.1776], ["O", 0.3678, 0.6532, 0.6335], ["O", 0.9846, 0.1425, 0.8672], ["O", 0.1394, 0.7701, 0.6334], ["O", 0.5866, 0.5555, 0.5307], ["B", 0.2132, 0.1845, 0.7755], ["B", 0.9181, 0.3295, 0.3263], ["B", 0.6859, 0.7191, 0.9196], ["O", 0.1831, 0.8342, 0.4449], ["B", 0.1002, 0.3437, 0.6053], ["O", 0.9906, 0.8503, 0.9533], ["O", 0.9822, 0.3684, 0.4217], ["O", 0.9884, 0.3299, 0.935], ["O", 0.4553, 0.5361, 0.0039], ["O", 0.2439, 0.1517, 0.1157], ["O", 0.6833, 0.1325, 0.3395], ["O", 0.6299, 0.2139, 0.8189], ["B", 0.1041, 0.5359, 0.6948], ["B", 0.978, 0.0551, 0.3077], ["O", 0.0531, 0.2432, 0.6121], ["O", 0.9532, 0.3383, 0.2164], ["B", 0.574, 0.5481, 0.9782], ["B", 0.3983, 0.2038, 0.6837], ["B", 0.0721, 0.7748, 0.9942], ["B", 0.7371, 0.1922, 0.0712], ["B", 0.9202, 0.8182, 0.4128], ["B", 0.7451, 0.2105, 0.2931], ["O", 0.4608, 0.8202, 0.1626], ["O", 0.6999, 0.7911, 0.8369]]}, "run_times": ["r²SCAN and HSE06 on the channel's crystal in our DFT code (4 atoms): 11 s on 16 vCPUs (Intel Xeon).", "melt, quench and vibrations of the glass with PET-MAD, 6 runs (125 atoms): 1,026 to 1,188 s each on 4 vCPUs (Intel Xeon).", "r²SCAN relaxation of the glass in our DFT code, 6 runs (125 atoms): 302 to 1,343 s each on 16 vCPUs (AMD EPYC, Intel Xeon).", "levels of the glass in our DFT code, once with HSE06 and twice with dielectric-dependent PBE0, 6 runs (125 atoms): 295 to 780 s each on 16 vCPUs (Intel Xeon).", "melt and quench of the insulator on the channel with PET-MAD, 10 runs (307 atoms): 1,076 to 1,894 s each on 16 vCPUs (AMD EPYC, Intel Xeon).", "r²SCAN relaxation of the stack in our DFT code, 10 runs (397 atoms): 549 to 1,030 s each on 16 vCPUs (Intel Xeon)."]}